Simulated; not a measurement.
{"formula": "Ag5CuF6", "space_group": "P-1", "property": "orbital make-up of the electronic states", "method": {"name": "r²SCAN, with Löwdin's projections of the states", "program": "our DFT code", "known_error": "In our tests on 61 crystals, our DFT code and VASP agreed within 0.05 eV on a centre and 1 point on a share nine times in ten, but another choice of orbitals often changes a share by 10 to 60% of itself, and typically moves a centre by 0.1 eV, or by 0.3 for an early metal's d and 0.7 for a metal's p."}, "notes": ["Our DFT code projects the states on free atoms' orbitals, made orthogonal by Löwdin's method, and our own script averages over energy, so counts and shares are approximate.", "A shell's centre is the mean energy of the middle 80% of its filled states, over all its element's atoms, and its marks are the means around their 10% and 90% points. Its count includes its share of the bonds, so a formally empty shell has one too.", "What a shell has below the lowest energy that is counted, as in the 2s bands of N, O and F, is left out, so its count can be short.", "Energies are from the Fermi level, and states are counted down to −12 eV. A shell may have gaps between its marks, so its centre is a mean and needn't be a level. Weight in a distant band can pull a mark far out, and the centre too.", "Densities of states are of both spins, and are converged to about 5%, except beside narrow peaks and in dips. Those at the Fermi level are averaged over about 0.1 eV, so beside a steep edge they take in its tail.", "The remaining notes are on the crystal's structure and ground state.", "Without a U, r²SCAN can turn an insulating oxide or halide with moments into a metal.", "r²SCAN can give a metal moments that are too large, or that the real one lacks, and can choose the wrong order."], "caution": "Some of these results are doubtful; see the notes after them.", "structure": {"cell": {"a": 6, "b": 5.644, "c": 5.923, "alpha": 118.53, "beta": 97.28, "gamma": 101.66}, "sites": [["Ag", "1a", 0, 0, 0], ["Ag", "2i", -0.0199, 0.6302, 0.2591], ["Ag", "2i", 0.4083, 0.8273, 0.1516], ["Cu", "1h", 0.5, 0.5, 0.5], ["F", "2i", 0.3459, 0.3488, 0.1287], ["F", "2i", 0.2739, 0.6943, 0.6239], ["F", "2i", 0.2632, 0.13, 0.4951]], "relaxed_in": "r²SCAN", "starting_structure": "a calculated one from the Alexandria database"}, "values": {"filled_shells": {"Ag 4d": {"electrons_per_atom": 9.9, "centre_eV": -2.97, "lower_mark_eV": -4.8, "upper_mark_eV": -2.0}, "Cu 3d": {"electrons_per_atom": 9.2, "centre_eV": -2.95, "lower_mark_eV": -6.2, "upper_mark_eV": -1.5}, "F 2p": {"electrons_per_atom": 5.7, "centre_eV": -5.25, "lower_mark_eV": -6.7, "upper_mark_eV": -2.4}}, "states_at_the_fermi_level_per_eV_per_atom": 0.2, "mean_states_per_eV_per_atom_in_ranges_from_the_fermi_level": {"−1.5 to 0 eV": 0.12, "−0.3 to 0 eV": 0.13, "0 to 0.3 eV": 0.21, "0 to 1.5 eV": 0.12}, "shares_at_the_fermi_level_percent": {"F 2p": 21, "Cu 3d": 12, "Ag 4d": 11, "the rest": 55}, "states_at_the_fermi_level_per_eV_per_atom_of_its_element": {"Ag 4d": 0.054, "Cu 3d": 0.29, "F 2p": 0.082}}, "ground_state": {"method": "r²SCAN", "program": "our DFT code", "energy_above_hull_meV_per_atom": 70, "magnetic_order": "ferromagnetic", "kind_of_order_is_decided_in_this_method": false}, "notes_on_the_results": {"notes": ["Within 1.5 eV of the Fermi level the density of states, per eV and atom and averaged over about 0.1 eV, is highest (0.39) at the lower end of that range. Unaveraged, it is under 0.002, as in a gap or a very light band, from about +0.88 to +1.08 eV.", "The rest of the states lies in shells that aren't named, such as most elements' outer s, or in no orbital, as between the atoms. At the Fermi level it is so large that the named shells are a poor description. Most metals' empty p shells aren't projected on, so their neighbours' counts and shares take in part of that weight.", "The remaining notes are on the crystal's structure and ground state.", "The crystal's relaxation moved far from the starting structure.", "The magnetic order is undecided, since the lowest states are too close to rank with confidence."]}, "run_times": {"this_property": ["Our DFT code, r²SCAN single point with density of states (12 atoms, 294 k-points, 2,028-point k-mesh for the density of states, spin-polarised): 2.2 min on 16 vCPUs (AMD EPYC)."]}}